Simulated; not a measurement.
{"formula": "Sc3MgIr2", "space_group": "P4/mmm", "property": "electric field gradients and quadrupole couplings", "method": {"name": "r²SCAN", "program": "dft", "known_error": "These runs use's own PAW data, which differ from the ground state's."}, "notes": ["The gradients are for atoms at rest. Vzz is the tensor's principal value of largest size. A coupling is the size of eQVzz/h, for the isotope's tabulated quadrupole moment Q (Stone, IAEA, INDC(NDS)-0833, 2021). A site's number counts its element's sites in the structure's order.", "Spin–orbit coupling is left out, which can move the gradients at and beside Ir. In our tests it moved some heavy elements' by next to nothing, and Bi's in Bi₂Se₃ by over half."], "caution": "Some of these results are doubtful; see the notes after them.", "structure": {"cell": {"a": 3.128, "c": 11.889}, "sites": [["Sc", "1a", 0, 0, 0], ["Sc", "2g", 0, 0, 0.2809], ["Mg", "1d", 0.5, 0.5, 0.5], ["Ir", "2h", 0.5, 0.5, 0.1448]], "relaxed_in": "r²SCAN", "starting_structure": "a calculated one, made by putting other elements into a structure from the Materials Project or the Crystallography Open Database and relaxing it with the learned potential PET-OMat"}, "values": {"sites": {"Sc1": {"Vzz_1e21_V_per_m2": -1.03, "asymmetry": 0.0, "isotope": "45Sc", "quadrupole_coupling_size_MHz": 5.49, "highest_NQR_line_MHz": 1.18}, "Sc2": {"Vzz_1e21_V_per_m2": -0.24, "asymmetry": 0.0, "isotope": "45Sc", "quadrupole_coupling_size_MHz": 1.28, "highest_NQR_line_MHz": 0.275}, "Mg": {"Vzz_1e21_V_per_m2": -0.98, "asymmetry": 0.0, "isotope": "25Mg", "quadrupole_coupling_size_MHz": 4.72, "highest_NQR_line_MHz": 1.42}, "Ir": {"Vzz_1e21_V_per_m2": 7.94, "asymmetry": 0.0, "Vzz_axis": "along c", "isotope": "191Ir", "quadrupole_coupling_size_MHz": 157, "highest_NQR_line_MHz": 78.3}}}, "ground_state": {"method": "r²SCAN", "program": "dft", "energy_above_hull_meV_per_atom": 31, "magnetic_order": "none"}, "notes_on_the_results": {"notes": ["By Löwdin's projections in the DFT code, Ir's d orbitals hold 8.10 electrons, and dxy + dx²−y² − (dxz + dyz)/2 − dz² is −0.08, with z along the axis of Vzz. These counts move charge from anions to cations, so they compare only between sites with like neighbours, and to about 0.03 electron. A positive imbalance makes Vzz more positive, but uneven p orbitals, which aren't counted, often outweigh it.", "The gradient at Ir is less sure than the known error says.", "At Sc1, Sc2 and Mg, a coarser mesh of k-points may change the gradient by up to a quarter, or by 0.04 × 10²¹ V/m² where it is small."]}, "run_times": {"this_property": ["r²SCAN single point with electric field gradients (6 atoms, 3,380 k-points): 66 s on 4 vCPUs (Intel Xeon).", "r²SCAN single point with electric field gradients on a coarser k-mesh as a check (6 atoms, 1,600 k-points): 29 s on 4 vCPUs (Intel Xeon).", "r²SCAN single point (6 atoms, 726 k-points): 12 s on 4 vCPUs (AMD EPYC).", "Together these used 7.1 vCPU-minutes."]}}